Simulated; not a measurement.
{"title": "Bi dissolved in NbSi₂", "series": ["Bi in silicides, on a metal's site", "Bi in silicides, on a non-metal's site", "Guests in NbSi₂, on the Nb site", "Guests in NbSi₂, on the Si site"], "method": "Plane-wave PAW DFT in our DFT code, in a neutral periodic cell of the ideal crystal, of fixed size, at 0 K, with no zero-point energy or spin–orbit coupling. The learned potential PET-OMat-S 1.0 proposed starting structures, and gives none of the values. r²SCAN relaxed them with quicker settings: a 2×2×2 k-mesh, a smearing of 0.2 eV, coarser grids, larger cores for a host's late metals, and plane waves that fade out around 390 eV. r²SCAN's energies are single points at those structures, on a 5×5×5 mesh (interpolated from a coarser one) with that cutoff at 390 eV and a search for lower electronic and magnetic states, and are extrapolated from a smearing of 0.1 eV to none. PBEsol, RPBE and optB86b-vdW gave single points on the coarse mesh, with spin only where r²SCAN has moments and with those structures stretched to each one's own lattice, and take r²SCAN's correction for the mesh.", "definitions": "A solution energy is that of putting one guest atom in the crystal, and is positive where that costs energy. The guest comes from rhombohedral Bi. A removed host atom goes to a reservoir at either of two limits. Each is where the host meets that pure element (body-centred cubic Nb; diamond-cubic Si) or, if that comes first, where the other element's vacancies cost nothing. Each method has its own limits, which are named as in r²SCAN. These are outer bounds, which ignore antisites, the host's other compounds and any that the guest would form. A relaxation volume is by how much the defect would swell the crystal at a fixed shape (which the bulk modulus also assumes), from the cell's pressure. The strain energy is roughly what that swelling would take off the solution energy, and hasn't been taken off. A route's highest saddle includes the making of any vacancy, and so is its activation energy in equilibrium, along its easiest direction. Routes and sites that aren't listed aren't compared, and may be lower.", "known_errors": "These solution energies haven't been checked against measurements. In compounds, activation energies were on average 51% off the measured ones, and 9 of 10 were too high. That misses our mark for the values. In tests, a final mesh 1.6 times as dense moved 9 solution energies by 0.03 eV on average (0.9% of their size, and 0.06 eV at most). Cells of twice the size moved 15 solution energies by 0.05 eV on average (1.4% of their size, and 0.19 eV at most). VASP in our DFT code's place moved 9 solution energies by 0.01 eV on average (0.3% of their size, and 0.03 eV at most).", "host": {"name": "NbSi₂", "structure": "CrSi₂ type", "space_group": "P6_222 (180)", "r²SCAN lattice constants, Å": [4.795, 4.795, 6.582], "r²SCAN bulk modulus, GPa": 185, "supercell": "162 sites, at least 13.16 Å from their images", "formation energy, eV per atom": {"r²SCAN": -0.54, "PBEsol": -0.66, "RPBE": -0.53, "optB86b-vdW": -0.53}, "r²SCAN mean Bader charges, e": {"Nb": 0.9, "Si": -0.45}, "r²SCAN chemical potentials, in eV from the pure elements'": {"Nb-rich": {"Nb": 0.0, "Si": -0.8}, "Si-rich": {"Nb": -1.61, "Si": 0.0}}}, "sites": {"on the Nb site": {"solution energy, eV": {"against pure Nb": {"r²SCAN": 6.85, "PBEsol": 6.18, "RPBE": 6.19, "optB86b-vdW": 6.08}, "Nb-rich": {"r²SCAN": 6.85, "PBEsol": 6.18, "RPBE": 6.19, "optB86b-vdW": 6.08}, "Si-rich": {"r²SCAN": 5.25, "PBEsol": 4.2, "RPBE": 4.61, "optB86b-vdW": 4.48}}, "agreement": "r²SCAN, PBEsol, RPBE and optB86b-vdW put its value against pure Nb from 6.08 to 6.85 eV, a spread of 11% of r²SCAN's value.", "in r²SCAN": {"guest's nearest atoms' distances, Å": {"Si": [2.78, 2.78, 2.78, 2.78, 2.98, 2.98, 2.98, 2.98, 3.03, 3.03], "Nb": [3.26, 3.26, 3.26, 3.26]}, "guest's Bader charge, e": 0.3, "guest's Bader volume, Å³": 19.9, "guest's moment, μB": 0.0, "relaxation volume, Å³": 16.5, "those distances in the perfect crystal, Å": {"Si": [2.61, 2.61, 2.61, 2.61, 2.74, 2.74, 2.74, 2.74, 2.84, 2.84], "Nb": [3.25, 3.25, 3.25, 3.25]}, "guest's distance from the site, Å": 0.0, "largest move of a host atom, Å": 0.26, "strain energy of the fixed cell, eV": 0.07, "atoms around the guest (x y z from it, Å)": "Si -1.28 -0.68 2.37; Si 1.28 0.68 2.37; Si -1.28 0.68 -2.37; Si 1.28 -0.68 -2.37; Si -2.57 1.49 0.08; Si -2.57 -1.49 -0.08; Si 2.57 -1.49 0.08; Si 2.58 1.50 -0.08; Si 0.00 -3.03 0.00; Si 0.00 3.03 0.00; Nb 1.18 -2.08 2.21; Nb -1.18 2.08 2.21; Nb 1.18 2.08 -2.21; Nb -1.18 -2.08 -2.21"}}, "on the Si site": {"solution energy, eV": {"against pure Si": {"r²SCAN": 2.98, "PBEsol": 2.9, "RPBE": 2.97, "optB86b-vdW": 2.79}, "Nb-rich": {"r²SCAN": 2.18, "PBEsol": 1.91, "RPBE": 2.18, "optB86b-vdW": 1.99}, "Si-rich": {"r²SCAN": 2.98, "PBEsol": 2.9, "RPBE": 2.97, "optB86b-vdW": 2.79}}, "agreement": "r²SCAN, PBEsol, RPBE and optB86b-vdW put its value against pure Si from 2.79 to 2.98 eV, a spread of 6% of r²SCAN's value.", "in r²SCAN": {"guest's nearest atoms' distances, Å": {"Nb": [2.72, 2.72, 2.82, 2.82, 2.88], "Si": [2.75, 2.75, 2.82, 2.92, 2.92, 3.2, 3.2, 3.34, 3.34]}, "guest's Bader charge, e": -0.28, "guest's Bader volume, Å³": 19.8, "guest's moment, μB": 0.0, "relaxation volume, Å³": 13.1, "those distances in the perfect crystal, Å": {"Si": [2.56, 2.56, 2.63, 2.84, 2.84, 3.16, 3.16], "Nb": [2.61, 2.61, 2.74, 2.74, 2.84]}, "guest's distance from the site, Å": 0.03, "largest move of a host atom, Å": 0.19, "strain energy of the fixed cell, eV": 0.04, "atoms around the guest (x y z from it, Å)": "Nb 0.02 1.47 -2.29; Nb 1.28 -0.71 2.29; Si -1.29 0.70 2.32; Si -0.03 -1.47 -2.33; Nb 0.01 -2.82 -0.01; Nb -2.44 1.42 0.00; Si -2.45 -1.41 0.00; Nb 2.50 1.44 0.00; Si 2.59 -1.36 0.03; Si 0.12 2.92 -0.03; Si -2.32 -0.01 -2.20; Si -1.17 -2.01 2.20; Si 1.25 2.18 2.20; Si 2.51 -0.01 -2.20"}}}, "compared": {"Nb-rich": {"lowest of these sites": {"r²SCAN": "Si site", "PBEsol": "Si site", "RPBE": "Si site", "optB86b-vdW": "Si site"}, "each route's highest saddle over the guest on its lowest site, eV": {"by Si vacancies": {"r²SCAN": 2.01, "PBEsol": 2.23, "RPBE": 1.88, "optB86b-vdW": 2.03}}}, "Si-rich": {"lowest of these sites": {"r²SCAN": "Si site", "PBEsol": "Si site", "RPBE": "Si site", "optB86b-vdW": "Si site"}, "each route's highest saddle over the guest on its lowest site, eV": {"by Si vacancies": {"r²SCAN": 2.81, "PBEsol": 3.22, "RPBE": 2.67, "optB86b-vdW": 2.83}}}}, "run_times": ["r²SCAN relaxation of the perfect supercell, in our DFT code (162 atoms): 75 s on 16 vCPUs (AMD EPYC).", "r²SCAN single points at the full cutoff, on the fine mesh with a search for lower electronic states, and on the coarse mesh, in our DFT code, 3 runs (162 atoms): 33 to 38 s each on one H100.", "single points in PBEsol, RPBE, optB86b-vdW, in our DFT code, 3 runs (162 atoms): 12 to 15 s each on one H100.", "relaxations of a reference crystal or molecule in each functional, in our DFT code, 8 runs (1 to 9 atoms): 5 to 50 s each on 8 vCPUs (AMD EPYC, Intel Xeon 6975P-C).", "a search for single sites' forms with the learned potential PET-OMat-S 1.0, which only proposes structures, 2 runs (162 atoms): 49 to 67 s each on 4 vCPUs (Intel Xeon).", "r²SCAN relaxations of one site, in our DFT code, 2 runs (162 atoms): 139 to 178 s each on 8 vCPUs (AMD EPYC 9755)."]}